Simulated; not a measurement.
{"formula": "LaMgZn", "space_group": "P-6m2", "property": "plasma frequency and Fermi velocity", "method": {"name": "r²SCAN", "program": "The DFT code and BoltzTraP2 26.3.1", "known_error": "In our tests on 28 metals, its plasma frequencies missed the measured ones by 13% in the median and were mostly too high, most of all in the magnets Fe and FeSn, at 1.7 and 2.6 times the measured."}, "notes": ["BoltzTraP2 interpolated the bands from 210 irreducible k-points. The sums over the Fermi surface are at 300 K, without spin–orbit coupling. The plasma frequency is Drude's, unscreened. All electrons are taken to have one mean free path λ, which isn't calculated. Correlations that make electrons heavier are left out."], "values": {"plasma_frequency_eV": 3.95, "rms_fermi_velocity_1e5_m_per_s": 4.4, "resistivity_times_mean_free_path_1e-16_ohm_m2": 14.5, "lowest_plasma_frequency_eV": 3.31, "highest_plasma_frequency_eV": 5.0, "resistivity_times_mean_free_path_along_best_axis_1e-16_ohm_m2": 8.96, "resistivity_times_mean_free_path_along_worst_axis_1e-16_ohm_m2": 21.1}, "structure": {"cell": {"a": 4.973, "c": 3.538}, "sites": [["La", "1a", 0, 0, 0], ["Mg", "1d", "1/3", "2/3", 0.5], ["Zn", "1f", "2/3", "1/3", 0.5]], "relaxed_in": "r²SCAN", "starting_structure": "a calculated one from the Alexandria database"}, "ground_state": {"method": "r²SCAN", "program": "dft", "energy_above_hull_meV_per_atom": 87, "magnetic_order": "none"}, "notes_on_the_results": {"notes": ["The plasma frequency is 3.31 eV in the ab plane and 5.00 along c, with a root mean square of 3.95. On their own k-mesh, these sums have 0.78 states per eV and atom at the Fermi level.", "The resistivity times λ is 21.1 × 10⁻¹⁶ Ω m² in the ab plane and 8.96 along c, with a harmonic mean of 14.5.", "The remaining notes are on the crystal's structure and ground state.", "The crystal lies 87 meV per atom above another structure of this formula, one built by analogy with a form of YMgZn, in space group P-62m."]}, "run_times": {"this_property": ["r²SCAN single point with band energies, 3 runs (3 atoms, 704 k-points): from 12 s (bands at 98 k-points) to 19 s (bands at 320 k-points) on 4 vCPUs (Intel Xeon), summing to 46 s.", "BoltzTraP2, band interpolation and Boltzmann transport, 2 runs (3 atoms): 5 s (3 bands, 98 irreducible k-points) and 9 s (5 bands, 210 irreducible k-points) on 4 vCPUs (AMD EPYC).", "Together these used 4.0 vCPU-minutes."]}}